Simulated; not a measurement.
{"formula": "AgGaP2Se6", "space_group": "P-31c", "property": "refractive index and optical absorption", "method": {"name": "r²SCAN+rVV10 by independent particles, moved to HSE06's gap, without excitons, local fields, phonons or spin–orbit coupling", "program": "dft", "known_error": "In our tests on 54 crystals with direct gaps over 1.2 eV, it missed the refractive index measured below the gap by 3% on average, while Abbe numbers were about a quarter too high, and absorption near the edge was often only half the measured."}, "notes": ["Local fields would lower the index and the absorption most for light polarised perpendicular to its layers. In our tests on four layered semiconductors, that index less the one within the layers was 0.2 to 0.6 too high, so a large birefringence may be half the real one, and a small one many times too small or of the wrong sign.", "The onsets share the error of HSE06's gap. In our tests on 80 compounds of Cu or Ag, HSE06 missed the measured gap by 0.35 eV on average, and was usually too narrow.", "The remaining notes are on the crystal's structure and ground state.", "A real form can lie above another if it is made at high pressure or temperature. DFT can also misrank two forms, as r²SCAN puts rutile above anatase, and hcp Co above bcc.", "r²SCAN+rVV10 puts Cu's and Ag's filled d levels too high, so such a compound's gap is typically 0.6 to 1.1 eV too narrow, and can close."], "caution": "Some of these results are doubtful; see the notes after them.", "structure": {"cell": {"a": 6.372, "c": 13.404}, "sites": [["Ag", "2c", "1/3", "2/3", 0.25], ["Ga", "2a", 0, 0, 0.25], ["P", "4f", "1/3", "2/3", 0.6665], ["Se", "12i", 0.0171, 0.32, 0.6222]], "relaxed_in": "r²SCAN+rVV10", "starting_structure": "a measured one from the Crystallography Open Database"}, "values": {"refractive_index_at_long_wavelengths": 2.92, "electronic_permittivity": 8.51, "refractive_index_at_589_nm": 3.39, "refractive_index_at_589_nm_by_polarisation": {"across c": 3.65, "along c": 2.81}, "birefringence_at_long_wavelengths": 0.517, "birefringence_at_589_nm": 0.844, "abbe_number": null, "onset_of_direct_absorption_at_1_per_μm_eV": 1.78, "onset_above_band_gap_eV": 0.42, "onset_of_direct_absorption_at_10_per_μm_eV": 2.3, "direct_absorption_at_589_nm_per_μm": 3.0, "efficiency_of_an_ideal_solar_cell_0.5_μm_thick_by_direct_absorption_percent": 20.1}, "ground_state": {"method": "r²SCAN+rVV10", "program": "dft", "energy_above_hull_meV_per_atom": 6, "magnetic_order": "none"}, "notes_on_the_results": {"notes": ["Every transition is moved up by 0.54 eV, which makes the least direct gap 1.42 eV, as in HSE06. The band gap in HSE06 is 1.36 eV, and without phonons nothing is absorbed between the two.", "The transition across r²SCAN+rVV10's least direct gap, at Γ, is forbidden or nearly so: its Kane energy 2|p|²/m is under 0.01 eV. The first transition at that point whose mean Kane energy is 1 eV or more lies 0.92 eV higher.", "Direct absorption that is under 1 per μm, but can still matter in a thick piece, begins at the least direct gap of 1.42 eV.", "Some polarisation reaches 1 per μm at 1.76 eV, and at 2.24 eV all of them do, a spread of 0.48 eV. By axis, it is first reached at 1.76 eV across c and 2.24 eV along c.", "Up to 8 eV, the mean ε₂, smoothed, has 5 peaks, of which the lowest in energy and the most prominent are 2.5 at 2.4 eV, 10 at 3.8 eV, 10 at 5.2 eV and 11 at 7.4 eV.", "Light of 589 nm lies above the direct gap, so the index there is the real part of a complex one, which we haven't tested and which can change fast with the wavelength. The mean index rises by 0.0967 from 656 to 486 nm, for an Abbe number of 24.8, which doesn't count, since the crystal absorbs at or near those wavelengths.", "Sunlight (AM1.5G) offers 34.3 mA/cm² above the band gap of 1.36 eV, of which a film 500 nm thick on a mirror, with no reflection at its front, absorbs 20.8 by direct transitions. With only the radiative loss of a perfect absorber with that gap, a film's efficiency would be 20.1%.", "The remaining notes are on the crystal's structure and ground state.", "The crystal lies 6 meV per atom above another structure of this formula, a measured one (COD 1509346) in space group Pbca."]}, "run_times": {"this_property": ["HSE06 single point with band energies (20 atoms, 48 k-points, bands at 4 k-points): 50 s on 32 vCPUs (AMD EPYC).", "r²SCAN+rVV10 single point with independent-particle optics (20 atoms, 75 k-points, 87 empty bands): 17 min on 4 vCPUs (AMD EPYC).", "r²SCAN+rVV10 single point with independent-particle optics (20 atoms, 75 k-points, 1 k-point for the optics, 30 empty bands): 23 s on 16 vCPUs (AMD EPYC).", "Together these used 1.7 vCPU-hours."]}}